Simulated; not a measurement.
{"formula": "VCr2B6", "space_group": "P6/mmm", "property": "Bader charges", "method": {"name": "r²SCAN, with Bader's analysis of the density", "program": "our DFT code", "known_error": "In our tests on over 100 crystals, our DFT code's and VASP's mean charges of an element differed by 0.01 e in the median, and by about 0.3 e at most, in perchlorates, where our DFT code's match a calculation with all the electrons."}, "notes": ["A Bader charge is not an oxidation state: in a salt it's usually smaller, and in an alloy it also counts how the atoms share the space.", "Our own script averages the atoms' charges, and gives any maximum of the density on a bond between two like atoms of a non-metal or metalloid to those atoms.", "Electrons between the atoms, as in an electride, count as an atom's unless the density has a maximum there.", "The remaining notes are on the crystal's structure and ground state.", "r²SCAN can give a metal moments that are too large, or that the real one lacks, and can choose the wrong order."], "structure": {"cell": {"a": 5.143, "c": 3.066}, "sites": [["V", "1a", 0, 0, 0], ["Cr", "2c", "1/3", "2/3", 0], ["B", "6k", 0.3339, 0, 0.5]], "relaxed_in": "r²SCAN", "starting_structure": "a calculated one from the Alexandria database"}, "values": {"mean_charges_e": {"V": 1.33, "Cr": 1.13, "B": -0.6}, "mean_basin_volumes_Å3": {"V": 8.1, "Cr": 8.2, "B": 7.6}}, "ground_state": {"method": "r²SCAN", "program": "our DFT code", "energy_above_hull_meV_per_atom": 0, "magnetic_order": "antiferromagnetic"}, "run_times": {"this_property": ["Our DFT code, r²SCAN single point with Bader charges (9 atoms, 1,600 k-points, spin-polarised): 78 s on 4 vCPUs (Intel Xeon)."]}}